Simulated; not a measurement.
{"formula": "AuSn4Sb", "space_group": "Cmcm", "property": "Bader charges", "method": {"name": "r²SCAN, with Bader's analysis of the density", "program": "our DFT code", "known_error": "In our tests on over 100 crystals, our DFT code's and VASP's mean charges of an element differed by 0.01 e in the median, and by about 0.3 e at most, in perchlorates, where our DFT code's match a calculation with all the electrons."}, "notes": ["Sites are numbered by element in the order of the structure's list, and are given only where an element's atoms differ by 0.05 e or more.", "A Bader charge is not an oxidation state: in a salt it's usually smaller, and in an alloy it also counts how the atoms share the space.", "Our own script averages the atoms' charges, and gives any maximum of the density on a bond between two like atoms of a non-metal or metalloid to those atoms.", "Electrons between the atoms, as in an electride, count as an atom's unless the density has a maximum there.", "The values leave out spin–orbit coupling.", "The remaining notes are on the crystal's structure and ground state.", "r²SCAN puts grey tin, the reference for Sn, about 0.1 eV per atom too far below white tin, the metal (against the real difference in Mehl et al., arXiv:2010.07168). So a metal's formation energy can be about 0.1 eV too high for each Sn atom, as our fit to measured intermetallics also finds, with a wide scatter. That changes its energy above the hull only where elemental Sn is a competing phase."], "structure": {"cell": {"a": 6.065, "b": 17.785, "c": 5.872}, "sites": [["Au", "4c", 0, 0.1481, 0.25], ["Sn", "4c", 0, 0.3015, 0.25], ["Sn", "4c", 0, 0.6702, 0.25], ["Sn", "8g", 0.2473, 0.5131, 0.25], ["Sb", "4c", 0, 0.8472, 0.25]], "relaxed_in": "r²SCAN", "starting_structure": "a calculated one from the Alexandria database"}, "values": {"mean_charges_e": {"Au": -0.77, "Sn": 0.21, "Sb": -0.05}, "charges_of_unlike_sites_e": {"Sn1": 0.32, "Sn2": 0.2, "Sn3": 0.15}, "mean_basin_volumes_Å3": {"Au": 25.3, "Sn": 26.1, "Sb": 28.8}}, "ground_state": {"method": "r²SCAN", "program": "our DFT code", "energy_above_hull_meV_per_atom": 118, "magnetic_order": "none"}, "notes_on_the_results": {"notes": ["The remaining notes are on the crystal's structure and ground state.", "The crystal's relaxation began in space group C2/c with 12 atoms in the primitive cell, and ended within 0.03 Å of the higher symmetry of space group Cmcm."]}, "run_times": {"this_property": ["Our DFT code, r²SCAN single point with Bader charges (12 atoms, 270 k-points): 19 s on 16 vCPUs (Intel Xeon)."]}}